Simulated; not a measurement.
{"formula": "ZnS", "space_group": "P6_3mc", "property": "an insulator's quasiparticle gap, as photoemission measures it", "method": {"name": "a repeat of G₀W₀, starting from the crystal as relaxed in r²SCAN", "program": "VASP 6.6.1", "settings": {"start": "r²SCAN"}, "as_run": ["G₀W₀ was repeated only on a coarser k-mesh and with the smaller bases, with no estimate of the repeat's own error. The corrections for finer meshes and for the largest basis are our DFT code's in both results, and are unchecked."], "by_quantity": ["band gap, least direct gap: G₀W₀ from r²SCAN"], "the_first_calculation_in_general": "One step of many-body perturbation theory corrects a starting functional's band edges for screened exchange and correlation. Excitons, phonons and spin–orbit coupling, which usually lower absorption edges, are left out. Started from r²SCAN it averaged 0.1 eV above 24 simple solids' measured gaps, and started from HSE06 0.3, scattering by 0.2. From r²SCAN, shallow filled d levels left gaps too narrow, by 1.4 eV in CuCl and 0.5 in ZnO, probably partly because our basis is incomplete. Our DFT code calculates the quasiparticle levels. Our own scripts extrapolate them in plane waves and k-points, interpolate the corrections onto the crystal's denser bands, and for heavy atoms may estimate spin–orbit coupling from its effect in r²SCAN."}, "notes": ["VASP repeated G₀W₀ from r²SCAN on the ground state's structure, with its own PAW files, on 64 k-points. VASP also repeated the runs that extrapolate the basis, up to a cutoff of 260 eV in the screening, on a coarse mesh. The corrections for finer meshes and higher cutoffs are our DFT code's."], "caution": "Some of these results are doubtful; see the notes after them.", "structure": {"cell": {"a": 3.806, "c": 6.245}, "sites": [["Zn", "2b", "1/3", "2/3", 0], ["S", "2b", "1/3", "2/3", 0.3743]], "relaxed_in": "r²SCAN", "starting_structure": "a measured one from the Crystallography Open Database"}, "values": {"band_gap_by_G₀W₀_from_r²SCAN_in_eV": 3.8, "least_direct_gap_by_G₀W₀_from_r²SCAN_in_eV": 3.8, "excess_of_the_least_direct_gap_over_the_band_gap_by_G₀W₀_from_r²SCAN_in_eV": 0}, "notes_on_the_results": {"notes": ["Band gap by G₀W₀: 3.80 eV with VASP's runs in place of those of our DFT code, against 3.77 from our DFT code alone.", "G₀W₀ was repeated only on a coarser k-mesh and with the smaller bases, with no estimate of the repeat's own error. The corrections for finer meshes and for the largest basis are our DFT code's in both results, and are unchecked."]}, "run_times": {"this_calculation": ["VASP, G₀W₀@r²SCAN quasiparticle energies with their ground state, 4 runs (4 atoms): from 48 s (2×2×2 k-mesh, 400 bands, 165 eV screening cutoff) to 5.3 min (4×4×4 k-mesh, 208 bands, 100 eV screening cutoff) on 16 vCPUs (AMD EPYC), summing to 9.4 min."]}}